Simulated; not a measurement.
{"formula": "La2TaIr4Ge3", "space_group": "P-4m2", "property": "electric field gradients and quadrupole couplings", "method": {"name": "r²SCAN", "program": "dft", "known_error": "These runs use's own PAW data, which differ from the ground state's."}, "notes": ["The gradients are for atoms at rest. Vzz is the tensor's principal value of largest size. A coupling is the size of eQVzz/h, for the isotope's tabulated quadrupole moment Q (Stone, IAEA, INDC(NDS)-0833, 2021). A site's number counts its element's sites in the structure's order.", "Spin–orbit coupling is left out, which can move the gradients at and beside Ta and Ir. In our tests it moved some heavy elements' by next to nothing, and Bi's in Bi₂Se₃ by over half."], "caution": "Some of these results are doubtful; see the notes after them.", "structure": {"cell": {"a": 4.241, "c": 10.606}, "sites": [["La", "2g", 0, 0.5, 0.2573], ["Ta", "1a", 0, 0, 0], ["Ir", "1c", 0.5, 0.5, 0.5], ["Ir", "1d", 0, 0, 0.5], ["Ir", "2g", 0, 0.5, 0.8634], ["Ge", "1b", 0.5, 0.5, 0], ["Ge", "2g", 0, 0.5, 0.6261]], "relaxed_in": "r²SCAN", "starting_structure": "a calculated one from the Alexandria database"}, "values": {"sites": {"La": {"Vzz_1e21_V_per_m2": 5.75, "asymmetry": 0.09, "isotope": "139La", "quadrupole_coupling_size_MHz": 28.7, "highest_NQR_line_MHz": 6.14}, "Ta": {"Vzz_1e21_V_per_m2": 8.33, "asymmetry": 0.0, "isotope": "181Ta", "quadrupole_coupling_size_MHz": 639, "highest_NQR_line_MHz": 137}, "Ir1": {"Vzz_1e21_V_per_m2": 9.44, "asymmetry": 0.0, "Vzz_axis": "along c", "isotope": "191Ir", "quadrupole_coupling_size_MHz": 186, "highest_NQR_line_MHz": 93.1}, "Ir2": {"Vzz_1e21_V_per_m2": 4.75, "asymmetry": 0.0, "Vzz_axis": "along c", "isotope": "191Ir", "quadrupole_coupling_size_MHz": 93.8, "highest_NQR_line_MHz": 46.9}, "Ir3": {"Vzz_1e21_V_per_m2": 35.6, "asymmetry": 0.47, "Vzz_axis": "at right angles to c", "isotope": "191Ir", "quadrupole_coupling_size_MHz": 703, "highest_NQR_line_MHz": 364}, "Ge1": {"Vzz_1e21_V_per_m2": -1.15, "asymmetry": 0.0, "isotope": "73Ge", "quadrupole_coupling_size_MHz": 5.46, "highest_NQR_line_MHz": 0.91}, "Ge2": {"Vzz_1e21_V_per_m2": -4.51, "asymmetry": 0.09, "isotope": "73Ge", "quadrupole_coupling_size_MHz": 21.4, "highest_NQR_line_MHz": 3.56}}}, "ground_state": {"method": "r²SCAN", "program": "dft", "energy_above_hull_meV_per_atom": 21, "magnetic_order": "none"}, "notes_on_the_results": {"notes": ["By Löwdin's projections in the DFT code, Ir1's d orbitals hold 8.08 electrons, and dxy + dx²−y² − (dxz + dyz)/2 − dz² is −0.20, with z along the axis of Vzz; Ir2's d orbitals hold 8.06 electrons, and dxy + dx²−y² − (dxz + dyz)/2 − dz² is −0.18, with z along the axis of Vzz; Ir3's d orbitals hold 8.03 electrons, and dxy + dx²−y² − (dxz + dyz)/2 − dz² is +0.07, with z along the axis of Vzz. These counts move charge from anions to cations, so they compare only between sites with like neighbours, and to about 0.03 electron. A positive imbalance makes Vzz more positive, but uneven p orbitals, which aren't counted, often outweigh it.", "The gradient at Ir1, Ir2 and Ir3 is less sure than the known error says.", "At La, Ta, Ge1 and Ge2, a coarser mesh of k-points may change the gradient by up to a quarter, or by 0.04 × 10²¹ V/m² where it is small."]}, "run_times": {"this_property": ["r²SCAN single point with electric field gradients (10 atoms, 2,000 k-points): 4.2 min on 4 vCPUs (Intel Xeon).", "r²SCAN single point with electric field gradients on a coarser k-mesh as a check (10 atoms, 968 k-points): 2.8 min on 4 vCPUs (Intel Xeon).", "r²SCAN single point (10 atoms, 432 k-points): 61 s on 4 vCPUs (Intel Xeon).", "Together these used 32 vCPU-minutes."]}}